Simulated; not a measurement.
{"material": "amorphous P₀.₉Ti₀.₁O₂.₄₅ on Ge₇Sn", "family": "amorphous insulators on silicon, germanium and other cubic channels", "design": {"channel": "Ge7Sn", "host": "P", "guest": "Ti", "share": 0.1, "nitrogen": 0}, "what": "one periodic stack of amorphous P₀.₉Ti₀.₁O₂.₄₅ and Ge₇Sn(001), with two interfaces", "formula": "Sn12Ti4Ge76O114P36", "method": "A stack is periodic, with two abrupt interfaces on Ge₇Sn(001), and has no native oxide, interlayer, hydrogen or fixed charge. The insulator has just enough extra anions to take the electrons of the faces' cut bonds. The channel is an unstrained, ordered cell of eight atoms, and not a random alloy. The insulator was melted and quenched between the faces by the learned potential PET-MAD, with every mass set to 25 u, under restraints that keep the channel whole, its back bonds free of anions, the anions apart and the film unpolarised. Then r²SCAN relaxed it for up to about eight steps at one k-point, with the channel's inner planes held, and lined up the two sides by the potentials at their atoms. The insulator's edges are medians over 6 cells of the glass alone, which PET-MAD quenched and r²SCAN relaxed. They are from PBE0 with 1/ε∞ of exact exchange, in one snapshot of PET-MAD's zero-point and 300 K vibrations. The channel's edges are HSE06's at r²SCAN's lattice, with the valence edge raised as spin–orbit coupling raises r²SCAN's. The code is our DFT code, but for the channel's lattice and spin–orbit shift and the glass's ε∞, which are VASP's.", "check_against_measurements": {"summary": "This method failed its check, against internal photoemission from one group on 12 channels and photoemission from seven groups on silicon. Between channels, a change in the insulator's conduction edge over the channel's valence edge was 0.68 eV off (root mean square), where 0.5 was allowed and predicting no change gives 0.70. A change of insulator was 0.69 eV off for electrons, against 0.64, and 0.87 for holes, against 0.92. Without silica, both were about twice as far off as predicting no change. Against internal photoemission, the conduction edges of insulators other than silica lay 0.5 eV too low on silicon, on average, and 0.5 eV too high on germanium. Barriers for holes were 0.7 eV too high on average, and Al₂O₃'s and HfO₂'s on silicon 0.9 to 2.3 eV too high. Nine of the alloy channels weren't compared, SiGe among them. The channel's gap, which the barrier for electrons subtracts, is unchecked, as are the density, the permittivity and the bonds.", "properties": {}}, "caveats": ["The potential feels no long-range field, and it sets where the ions near the interface end up, and so the interface's dipole. Melting eight pairs again in r²SCAN moved their mean barriers by up to 0.7 eV, and the standard errors leave that out.", "A stack has a gap if r²SCAN gives it over 0.3 eV at its one k-point. The others are averaged in, and the mean is unsound if they are the majority.", "By our own rule, a cell is partly crystallised if its cations' strongest Bragg peak is over half a perfect crystal's. Glassy ones have 0.15 to 0.4 of it, and some lie between.", "The hybrid's gaps of these glasses can miss those of real films by about 2 eV either way. Silica's is 9.9 eV against a measured 8.9 (Afanas'ev and Stesmans, 2000)."], "caution": "Some of these results are doubtful; see the notes after them.", "this_stack": {"electron_barrier_ev": 2.854, "hole_barrier_ev": 4.599, "r2scan_gap_at_one_k_point_ev": 0.603}, "mean_of_all_stacks": {"electron_barrier_ev": null, "hole_barrier_ev": null, "percent_with_a_gap": 40.0}, "partly_crystallised": false, "strongest_bragg_peak_of_the_cations": 0.194, "mean_atom_of_the_channel_faces": {"bonds_to_insulator_anions": 2.062, "bonds_to_insulator_cations": 0.0, "bonds_along_the_face": 0.0, "share_with_under_four_bonds": 0.0}, "largest_force_left_ev_angstrom": 0.155, "quench_ps": 14.4, "structure_from_learned_potential": {"lattice_angstrom": [[11.592, 0.0, 0.0], [0.0, 11.592, 0.0], [0.0, 0.0, 38.433]], "sites_fractional": [["Ge", 0.9774, 0.9655, 0.3836], ["Ge", 0.2464, 0.2575, 0.3766], ["Ge", 0.077, 0.5354, 0.3744], ["Ge", 0.2485, 0.7444, 0.3761], ["Ge", 0.5232, 0.0217, 0.3799], ["Ge", 0.6908, 0.249, 0.3758], ["Ge", 0.4578, 0.4491, 0.3781], ["Ge", 0.7708, 0.7681, 0.3771], ["Ge", 0.1424, 0.3815, 0.3352], ["Sn", 0.3658, 0.1116, 0.3387], ["Ge", 0.1136, 0.8695, 0.3412], ["Sn", 0.3906, 0.6259, 0.3398], ["Ge", 0.6027, 0.3758, 0.3348], ["Sn", 0.8844, 0.1504, 0.3539], ["Ge", 0.6387, 0.8858, 0.3409], ["Sn", 0.8799, 0.5987, 0.347], ["Ge", 0.0037, 0.2579, 0.3038], ["Ge", 0.2344, 0.987, 0.3013], ["Ge", 0.9933, 0.7424, 0.3027], ["Ge", 0.2587, 0.5043, 0.2989], ["Ge", 0.4916, 0.2442, 0.2992], ["Ge", 0.7628, 0.0146, 0.3044], ["Ge", 0.5154, 0.7628, 0.3025], ["Ge", 0.7431, 0.4958, 0.3024], ["Ge", 0.125, 0.125, 0.2652], ["Ge", 0.375, 0.375, 0.2652], ["Ge", 0.125, 0.625, 0.2652], ["Ge", 0.375, 0.875, 0.2652], ["Ge", 0.625, 0.125, 0.2652], ["Ge", 0.875, 0.375, 0.2652], ["Ge", 0.625, 0.625, 0.2652], ["Ge", 0.875, 0.875, 0.2652], ["Ge", 0.0041, 0.9959, 0.2287], ["Ge", 0.2459, 0.2541, 0.2287], ["Ge", 0.0041, 0.4959, 0.2287], ["Ge", 0.2459, 0.7541, 0.2287], ["Ge", 0.5041, 0.9959, 0.2287], ["Ge", 0.7459, 0.2541, 0.2287], ["Ge", 0.5041, 0.4959, 0.2287], ["Ge", 0.7459, 0.7541, 0.2287], ["Ge", 0.125, 0.375, 0.1898], ["Sn", 0.375, 0.125, 0.1898], ["Ge", 0.125, 0.875, 0.1898], ["Sn", 0.375, 0.625, 0.1898], ["Ge", 0.625, 0.375, 0.1898], ["Sn", 0.875, 0.125, 0.1898], ["Ge", 0.625, 0.875, 0.1898], ["Sn", 0.875, 0.625, 0.1898], ["Ge", 0.0041, 0.2541, 0.1508], ["Ge", 0.2459, 0.9959, 0.1508], ["Ge", 0.0041, 0.7541, 0.1508], ["Ge", 0.2459, 0.4959, 0.1508], ["Ge", 0.5041, 0.2541, 0.1508], ["Ge", 0.7459, 0.9959, 0.1508], ["Ge", 0.5041, 0.7541, 0.1508], ["Ge", 0.7459, 0.4959, 0.1508], ["Ge", 0.125, 0.125, 0.1144], ["Ge", 0.375, 0.375, 0.1144], ["Ge", 0.125, 0.625, 0.1144], ["Ge", 0.375, 0.875, 0.1144], ["Ge", 0.625, 0.125, 0.1144], ["Ge", 0.875, 0.375, 0.1144], ["Ge", 0.625, 0.625, 0.1144], ["Ge", 0.875, 0.875, 0.1144], ["Ge", 0.0051, 0.0017, 0.0758], ["Ge", 0.2493, 0.2543, 0.0774], ["Ge", 0.9986, 0.5011, 0.0785], ["Ge", 0.2495, 0.751, 0.0754], ["Ge", 0.4938, 0.0024, 0.0781], ["Ge", 0.7562, 0.2469, 0.0775], ["Ge", 0.496, 0.5037, 0.0769], ["Ge", 0.7481, 0.7564, 0.0785], ["Ge", 0.1387, 0.3948, 0.0428], ["Sn", 0.3673, 0.1218, 0.0349], ["Ge", 0.1194, 0.8698, 0.0374], ["Sn", 0.3918, 0.642, 0.0308], ["Ge", 0.6284, 0.3767, 0.0453], ["Sn", 0.8698, 0.1156, 0.0325], ["Ge", 0.6238, 0.8831, 0.0428], ["Sn", 0.8689, 0.6273, 0.0367], ["Ge", 0.0157, 0.2755, 0.0053], ["Ge", 0.253, 0.9747, 0.9932], ["Ge", 0.0085, 0.742, 0.9954], ["Ge", 0.2137, 0.5394, 0.9945], ["Ge", 0.5278, 0.249, 0.0064], ["Ge", 0.6794, 0.0263, 0.9946], ["Ge", 0.5908, 0.7294, 0.9969], ["Ge", 0.722, 0.4943, 0.0002], ["P", 0.1412, 0.9444, 0.5194], ["O", 0.5352, 0.9879, 0.9708], ["O", 0.8182, 0.2887, 0.7572], ["O", 0.7683, 0.3479, 0.893], ["O", 0.0518, 0.9427, 0.8685], ["O", 0.6228, 0.5811, 0.8419], ["Ti", 0.7256, 0.4686, 0.8564], ["O", 0.7833, 0.2914, 0.5009], ["O", 0.2094, 0.5119, 0.8842], ["P", 0.0829, 0.4054, 0.5347], ["O", 0.3504, 0.7821, 0.4113], ["O", 0.1606, 0.1767, 0.9048], ["O", 0.0583, 0.9671, 0.5523], ["O", 0.8756, 0.8772, 0.7666], ["O", 0.1196, 0.4824, 0.9571], ["O", 0.0106, 0.2188, 0.471], ["P", 0.1688, 0.1737, 0.9424], ["O", 0.8861, 0.0964, 0.7694], ["O", 0.1664, 0.8127, 0.6557], ["O", 0.2635, 0.9978, 0.5339], ["Ti", 0.1115, 0.118, 0.4486], ["Ti", 0.8087, 0.8486, 0.9489], ["O", 0.0252, 0.1445, 0.8458], ["O", 0.6806, 0.1336, 0.4718], ["O", 0.7744, 0.9943, 0.9602], ["O", 0.8116, 0.1444, 0.707], ["O", 0.4834, 0.3261, 0.9657], ["O", 0.1422, 0.4953, 0.5578], ["O", 0.9774, 0.6378, 0.743], ["P", 0.7987, 0.1582, 0.7439], ["P", 0.0096, 0.0093, 0.8396], ["O", 0.2748, 0.9683, 0.6212], ["O", 0.4564, 0.0273, 0.5641], ["P", 0.3727, 0.7692, 0.4507], ["O", 0.5854, 0.0136, 0.7103], ["O", 0.4028, 0.0062, 0.4128], ["P", 0.4704, 0.8959, 0.9502], ["P", 0.8593, 0.6798, 0.8236], ["O", 0.3233, 0.1216, 0.8456], ["O", 0.0458, 0.945, 0.6169], ["O", 0.167, 0.2044, 0.4118], ["O", 0.9682, 0.7396, 0.8265], ["O", 0.0772, 0.4361, 0.4961], ["O", 0.5591, 0.7419, 0.8007], ["O", 0.5999, 0.5799, 0.9883], ["O", 0.1538, 0.8231, 0.5111], ["P", 0.6148, 0.0226, 0.4619], ["O", 0.9438, 0.4092, 0.989], ["O", 0.3006, 0.2276, 0.9534], ["O", 0.9288, 0.8022, 0.5749], ["O", 0.6877, 0.6918, 0.4124], ["O", 0.6369, 0.9831, 0.8653], ["O", 0.6932, 0.3285, 0.4183], ["O", 0.5127, 0.7894, 0.453], ["O", 0.2689, 0.1209, 0.7461], ["O", 0.981, 0.2829, 0.7988], ["O", 0.6742, 0.1321, 0.7604], ["O", 0.0452, 0.0057, 0.4231], ["O", 0.0473, 0.4417, 0.4103], ["O", 0.328, 0.3794, 0.5696], ["P", 0.5627, 0.0873, 0.7396], ["O", 0.3561, 0.1974, 0.5296], ["O", 0.5208, 0.4628, 0.4224], ["O", 0.481, 0.2022, 0.7342], ["O", 0.1016, 0.03, 0.4922], ["P", 0.4537, 0.3781, 0.8707], ["P", 0.9268, 0.3823, 0.4094], ["O", 0.2819, 0.1026, 0.4597], ["O", 0.1491, 0.6783, 0.9939], ["P", 0.9154, 0.9748, 0.7864], ["O", 0.1657, 0.635, 0.3964], ["P", 0.591, 0.791, 0.4873], ["P", 0.3479, 0.0768, 0.554], ["O", 0.5709, 0.164, 0.3888], ["O", 0.5104, 0.7735, 0.9592], ["O", 0.5916, 0.3409, 0.4738], ["O", 0.8158, 0.6511, 0.7844], ["P", 0.7913, 0.439, 0.9206], ["P", 0.9883, 0.4891, 0.959], ["O", 0.1529, 0.8097, 0.5896], ["O", 0.171, 0.0575, 0.9619], ["O", 0.3353, 0.6516, 0.9238], ["O", 0.7819, 0.3621, 0.8177], ["O", 0.7474, 0.5481, 0.9024], ["P", 0.037, 0.6356, 0.7054], ["P", 0.3089, 0.2282, 0.8268], ["O", 0.3338, 0.8955, 0.4653], ["P", 0.6167, 0.7127, 0.8328], ["O", 0.633, 0.9864, 0.4253], ["O", 0.3313, 0.6703, 0.4696], ["P", 0.1757, 0.8933, 0.6228], ["O", 0.0426, 0.5247, 0.6887], ["O", 0.0929, 0.9353, 0.7072], ["P", 0.8618, 0.5757, 0.754], ["P", 0.8693, 0.3519, 0.7894], ["O", 0.3257, 0.4396, 0.9379], ["P", 0.3835, 0.3228, 0.9405], ["O", 0.6934, 0.519, 0.4542], ["O", 0.7809, 0.5434, 0.7273], ["O", 0.5924, 0.2167, 0.5281], ["O", 0.7504, 0.7524, 0.836], ["O", 0.9627, 0.3593, 0.5415], ["P", 0.0992, 0.8222, 0.6917], ["O", 0.7386, 0.4211, 0.9568], ["P", 0.3817, 0.15, 0.7592], ["O", 0.9298, 0.4388, 0.925], ["O", 0.848, 0.5599, 0.8415], ["O", 0.4849, 0.0526, 0.4713], ["P", 0.2174, 0.4575, 0.5946], ["O", 0.8747, 0.6401, 0.4441], ["O", 0.8769, 0.9952, 0.8267], ["O", 0.6462, 0.9212, 0.487], ["O", 0.4952, 0.9095, 0.9106], ["P", 0.3078, 0.5457, 0.9051], ["O", 0.1548, 0.3587, 0.6088], ["O", 0.3553, 0.3446, 0.8448], ["O", 0.1643, 0.2899, 0.5366], ["O", 0.9829, 0.7465, 0.6853], ["O", 0.3496, 0.3571, 0.3938], ["O", 0.0483, 0.9898, 0.7992], ["O", 0.1807, 0.2646, 0.8167], ["O", 0.27, 0.1582, 0.5808], ["O", 0.8689, 0.8656, 0.3974], ["P", 0.6622, 0.2468, 0.4985], ["P", 0.2792, 0.2671, 0.5562], ["Ti", 0.9393, 0.3355, 0.4889], ["O", 0.9611, 0.8313, 0.9609], ["O", 0.4726, 0.049, 0.77], ["O", 0.7067, 0.8351, 0.9105], ["O", 0.4323, 0.292, 0.9032], ["O", 0.535, 0.7624, 0.5195], ["P", 0.6252, 0.4116, 0.4406], ["O", 0.3772, 0.2398, 0.7912], ["O", 0.4285, 0.5006, 0.884], ["O", 0.2715, 0.56, 0.6081], ["P", 0.0299, 0.8713, 0.5811], ["O", 0.5712, 0.3664, 0.8566], ["O", 0.8485, 0.4444, 0.383], ["P", 0.0554, 0.2699, 0.8342], ["O", 0.941, 0.609, 0.963], ["O", 0.0325, 0.36, 0.859], ["P", 0.371, 0.0166, 0.4509], ["O", 0.5646, 0.7713, 0.867], ["O", 0.0831, 0.2503, 0.9626], ["O", 0.6472, 0.1738, 0.9887], ["O", 0.1519, 0.7122, 0.7125], ["P", 0.7499, 0.644, 0.4451], ["O", 0.9185, 0.4666, 0.7752], ["O", 0.9366, 0.2553, 0.3995], ["O", 0.8866, 0.397, 0.4474], ["O", 0.736, 0.7683, 0.9818], ["O", 0.3409, 0.9099, 0.9573], ["P", 0.6108, 0.8835, 0.8868], ["O", 0.6998, 0.717, 0.477]]}, "structure_after_r2scan": {"lattice_angstrom": [[11.592, 0.0, 0.0], [0.0, 11.592, 0.0], [0.0, 0.0, 38.433]], "sites_fractional": [["Ge", 0.9831, 0.9666, 0.3838], ["Ge", 0.2417, 0.2685, 0.3767], ["Ge", 0.0645, 0.5371, 0.3731], ["Ge", 0.2495, 0.739, 0.3782], ["Ge", 0.5174, 0.019, 0.372], ["Ge", 0.6895, 0.2371, 0.3757], ["Ge", 0.4622, 0.4499, 0.3766], ["Ge", 0.7731, 0.7739, 0.3795], ["Ge", 0.1358, 0.3857, 0.335], ["Sn", 0.3555, 0.1195, 0.3387], ["Ge", 0.1159, 0.8683, 0.342], ["Sn", 0.3912, 0.6283, 0.3403], ["Ge", 0.6057, 0.3695, 0.3353], ["Sn", 0.884, 0.146, 0.3535], ["Ge", 0.6426, 0.8842, 0.3403], ["Sn", 0.8748, 0.6095, 0.3461], ["Ge", 0.0025, 0.2564, 0.3034], ["Ge", 0.234, 0.9864, 0.3009], ["Ge", 0.9943, 0.7439, 0.3023], ["Ge", 0.2587, 0.5038, 0.2992], ["Ge", 0.4903, 0.244, 0.2991], ["Ge", 0.7641, 0.0133, 0.3035], ["Ge", 0.5165, 0.762, 0.3019], ["Ge", 0.7427, 0.4949, 0.3025], ["Ge", 0.125, 0.125, 0.2652], ["Ge", 0.375, 0.375, 0.2652], ["Ge", 0.125, 0.625, 0.2652], ["Ge", 0.375, 0.875, 0.2652], ["Ge", 0.625, 0.125, 0.2652], ["Ge", 0.875, 0.375, 0.2652], ["Ge", 0.625, 0.625, 0.2652], ["Ge", 0.875, 0.875, 0.2652], ["Ge", 0.0041, 0.9959, 0.2287], ["Ge", 0.2459, 0.2541, 0.2287], ["Ge", 0.0041, 0.4959, 0.2287], ["Ge", 0.2459, 0.7541, 0.2287], ["Ge", 0.5041, 0.9959, 0.2287], ["Ge", 0.7459, 0.2541, 0.2287], ["Ge", 0.5041, 0.4959, 0.2287], ["Ge", 0.7459, 0.7541, 0.2287], ["Ge", 0.125, 0.375, 0.1898], ["Sn", 0.375, 0.125, 0.1898], ["Ge", 0.125, 0.875, 0.1898], ["Sn", 0.375, 0.625, 0.1898], ["Ge", 0.625, 0.375, 0.1898], ["Sn", 0.875, 0.125, 0.1898], ["Ge", 0.625, 0.875, 0.1898], ["Sn", 0.875, 0.625, 0.1898], ["Ge", 0.0041, 0.2541, 0.1508], ["Ge", 0.2459, 0.9959, 0.1508], ["Ge", 0.0041, 0.7541, 0.1508], ["Ge", 0.2459, 0.4959, 0.1508], ["Ge", 0.5041, 0.2541, 0.1508], ["Ge", 0.7459, 0.9959, 0.1508], ["Ge", 0.5041, 0.7541, 0.1508], ["Ge", 0.7459, 0.4959, 0.1508], ["Ge", 0.125, 0.125, 0.1144], ["Ge", 0.375, 0.375, 0.1144], ["Ge", 0.125, 0.625, 0.1144], ["Ge", 0.375, 0.875, 0.1144], ["Ge", 0.625, 0.125, 0.1144], ["Ge", 0.875, 0.375, 0.1144], ["Ge", 0.625, 0.625, 0.1144], ["Ge", 0.875, 0.875, 0.1144], ["Ge", 0.0069, 0.9995, 0.0772], ["Ge", 0.2504, 0.2528, 0.0777], ["Ge", 0.9988, 0.4996, 0.0782], ["Ge", 0.2503, 0.7479, 0.076], ["Ge", 0.4978, 0.9967, 0.0782], ["Ge", 0.7536, 0.2487, 0.0783], ["Ge", 0.4943, 0.5025, 0.077], ["Ge", 0.7477, 0.7546, 0.0787], ["Ge", 0.1401, 0.3926, 0.0432], ["Sn", 0.367, 0.114, 0.0354], ["Ge", 0.1196, 0.867, 0.0398], ["Sn", 0.3881, 0.638, 0.0306], ["Ge", 0.6223, 0.3719, 0.045], ["Sn", 0.8775, 0.1205, 0.0355], ["Ge", 0.6244, 0.877, 0.0422], ["Sn", 0.865, 0.623, 0.0365], ["Ge", 0.0182, 0.2738, 0.0076], ["Ge", 0.2493, 0.9669, 0.9966], ["Ge", 0.0037, 0.7478, 0.9995], ["Ge", 0.2061, 0.5414, 0.9957], ["Ge", 0.5275, 0.2356, 0.007], ["Ge", 0.7049, 0.0247, 0.0018], ["Ge", 0.5784, 0.7255, 0.9974], ["Ge", 0.7162, 0.4919, 0.0016], ["P", 0.1644, 0.9579, 0.5208], ["O", 0.5236, 0.9795, 0.9769], ["O", 0.7926, 0.2771, 0.759], ["O", 0.7584, 0.3352, 0.8958], ["O", 0.0649, 0.9148, 0.8585], ["O", 0.6017, 0.5678, 0.85], ["Ti", 0.7109, 0.4555, 0.8605], ["O", 0.7768, 0.2798, 0.5009], ["O", 0.1942, 0.4604, 0.8873], ["P", 0.0744, 0.3747, 0.5355], ["O", 0.3503, 0.7424, 0.4163], ["O", 0.1323, 0.1403, 0.9084], ["O", 0.0799, 0.9949, 0.5528], ["O", 0.8154, 0.8685, 0.7686], ["O", 0.1106, 0.4763, 0.9597], ["O", 0.0001, 0.1924, 0.4695], ["P", 0.1529, 0.1516, 0.9453], ["O", 0.8475, 0.0845, 0.7729], ["O", 0.1287, 0.8042, 0.6557], ["O", 0.2904, 0.9796, 0.5398], ["Ti", 0.1247, 0.1183, 0.4468], ["Ti", 0.8008, 0.8404, 0.9495], ["O", 0.0367, 0.1172, 0.8357], ["O", 0.6853, 0.1251, 0.468], ["O", 0.77, 0.9846, 0.9623], ["O", 0.7808, 0.1305, 0.7093], ["O", 0.4794, 0.2915, 0.9632], ["O", 0.1223, 0.4683, 0.5599], ["O", 0.9328, 0.6323, 0.7424], ["P", 0.766, 0.1481, 0.746], ["P", 0.0072, 0.9834, 0.8328], ["O", 0.276, 0.9498, 0.6327], ["O", 0.4657, 0.0288, 0.5771], ["P", 0.3726, 0.7569, 0.4554], ["O", 0.5688, 0.9693, 0.7207], ["O", 0.4231, 0.9604, 0.4073], ["P", 0.4623, 0.8961, 0.9537], ["P", 0.8246, 0.6687, 0.822], ["O", 0.2977, 0.1199, 0.8451], ["O", 0.0521, 0.9708, 0.6178], ["O", 0.1632, 0.2221, 0.4136], ["O", 0.9328, 0.7309, 0.8212], ["O", 0.075, 0.4072, 0.4972], ["O", 0.5142, 0.7143, 0.8083], ["O", 0.5953, 0.575, 0.9887], ["O", 0.1504, 0.8375, 0.5118], ["P", 0.6278, 0.0086, 0.4577], ["O", 0.9379, 0.4003, 0.9916], ["O", 0.2927, 0.1923, 0.9519], ["O", 0.924, 0.8508, 0.5731], ["O", 0.6932, 0.6933, 0.4146], ["O", 0.6126, 0.9714, 0.8626], ["O", 0.6916, 0.3196, 0.4177], ["O", 0.5129, 0.7777, 0.4571], ["O", 0.237, 0.0777, 0.756], ["O", 0.964, 0.2744, 0.798], ["O", 0.6389, 0.1312, 0.7617], ["O", 0.0637, 0.003, 0.4221], ["O", 0.0407, 0.4449, 0.4098], ["O", 0.3075, 0.3647, 0.5782], ["P", 0.5351, 0.0587, 0.7445], ["O", 0.3634, 0.1901, 0.5385], ["O", 0.5238, 0.4607, 0.4215], ["O", 0.4403, 0.1568, 0.7327], ["O", 0.1546, 0.0531, 0.4942], ["P", 0.4414, 0.3621, 0.8722], ["P", 0.9225, 0.3815, 0.4088], ["O", 0.3008, 0.0949, 0.445], ["O", 0.1395, 0.6773, 0.993], ["P", 0.8769, 0.9581, 0.7867], ["O", 0.1608, 0.6292, 0.3948], ["P", 0.5965, 0.7858, 0.4902], ["P", 0.3599, 0.0681, 0.5619], ["O", 0.5701, 0.1516, 0.3894], ["O", 0.499, 0.7694, 0.9591], ["O", 0.5906, 0.3339, 0.4725], ["O", 0.773, 0.6317, 0.7842], ["P", 0.7869, 0.4249, 0.9234], ["P", 0.9794, 0.4806, 0.9611], ["O", 0.145, 0.8249, 0.5909], ["O", 0.1477, 0.0445, 0.9694], ["O", 0.2987, 0.6173, 0.9275], ["O", 0.7664, 0.3487, 0.8202], ["O", 0.745, 0.5351, 0.905], ["P", 0.003, 0.6218, 0.7066], ["P", 0.2904, 0.2266, 0.826], ["O", 0.3338, 0.8906, 0.4623], ["P", 0.5852, 0.6963, 0.8388], ["O", 0.6588, 0.9689, 0.4228], ["O", 0.3303, 0.674, 0.4802], ["P", 0.1662, 0.8949, 0.6267], ["O", 0.0185, 0.5055, 0.6943], ["O", 0.0364, 0.9215, 0.7054], ["P", 0.8245, 0.559, 0.7539], ["P", 0.8484, 0.3401, 0.7906], ["O", 0.3135, 0.4074, 0.9417], ["P", 0.3735, 0.2907, 0.9406], ["O", 0.6962, 0.5116, 0.4535], ["O", 0.745, 0.5185, 0.7279], ["O", 0.5834, 0.1946, 0.5232], ["O", 0.718, 0.7404, 0.8357], ["O", 0.9564, 0.3236, 0.541], ["P", 0.0561, 0.8092, 0.6904], ["O", 0.7328, 0.4092, 0.9593], ["P", 0.3519, 0.119, 0.7631], ["O", 0.9244, 0.4215, 0.9274], ["O", 0.8242, 0.5524, 0.8417], ["O", 0.4948, 0.0365, 0.4642], ["P", 0.1859, 0.4339, 0.5986], ["O", 0.8778, 0.6345, 0.4471], ["O", 0.8676, 0.9793, 0.8285], ["O", 0.6535, 0.9142, 0.4861], ["O", 0.4882, 0.9168, 0.9139], ["P", 0.2849, 0.5085, 0.909], ["O", 0.124, 0.3315, 0.6111], ["O", 0.3535, 0.3365, 0.8423], ["O", 0.1639, 0.2664, 0.5391], ["O", 0.9482, 0.7225, 0.6826], ["O", 0.3505, 0.3629, 0.3927], ["O", 0.0156, 0.9592, 0.791], ["O", 0.1651, 0.2767, 0.8181], ["O", 0.2635, 0.1394, 0.5863], ["O", 0.8796, 0.8635, 0.3989], ["P", 0.6575, 0.2325, 0.4954], ["P", 0.2714, 0.2503, 0.5625], ["Ti", 0.9334, 0.3114, 0.4876], ["O", 0.9524, 0.8249, 0.9629], ["O", 0.4511, 0.0317, 0.7773], ["O", 0.6981, 0.84, 0.9102], ["O", 0.4123, 0.2682, 0.9016], ["O", 0.5486, 0.7659, 0.5242], ["P", 0.6264, 0.4058, 0.4395], ["O", 0.3527, 0.2284, 0.789], ["O", 0.4117, 0.4797, 0.8882], ["O", 0.2265, 0.5389, 0.6147], ["P", 0.0333, 0.9045, 0.5806], ["O", 0.5623, 0.3521, 0.8606], ["O", 0.8389, 0.4462, 0.3853], ["P", 0.0386, 0.2508, 0.8331], ["O", 0.9253, 0.5962, 0.964], ["O", 0.999, 0.3187, 0.862], ["P", 0.3839, 0.9991, 0.4432], ["O", 0.5449, 0.7617, 0.8729], ["O", 0.0833, 0.2446, 0.9649], ["O", 0.6507, 0.1643, 0.9921], ["O", 0.1117, 0.7063, 0.7139], ["P", 0.753, 0.6387, 0.4467], ["O", 0.8913, 0.456, 0.7752], ["O", 0.9373, 0.2568, 0.3973], ["O", 0.8878, 0.3853, 0.4479], ["O", 0.7261, 0.7599, 0.9812], ["O", 0.3296, 0.9062, 0.9593], ["P", 0.5953, 0.8814, 0.8883], ["O", 0.7003, 0.7046, 0.4796]]}, "definitions": "The barrier for holes is the channel's valence edge less the insulator's, and that for electrons is the insulator's conduction edge less the channel's. By our own rule, the glass's valence edge passes over one filled level for every 20 anions, which in oxides usually puts it 0.2 to 0.7 eV under the highest, and with nitrogen can put it further. Its conduction edge passes over up to as many empty levels that are spread over fewer than ten atoms.", "notes_on_the_results": {"caveats": ["The channel has next to no gap in this calculation, and any that the real one has would lower the barrier for electrons."], "why_null": "Most of this design's stacks have no gap, so charge can cross their interfaces and pin the line-up. The mean barriers are left null, as are those of each stack with no gap."}, "run_times": ["r²SCAN and HSE06 on the channel's crystal in our DFT code (8 atoms): 55 s on 16 vCPUs (Intel Xeon).", "melt, quench and vibrations of the glass with PET-MAD, 6 runs (107 atoms): 1,112 to 1,223 s each on 4 vCPUs (Intel Xeon).", "r²SCAN relaxation of the glass in our DFT code, 6 runs (107 atoms): 499 to 1,211 s each on 16 vCPUs (AMD EPYC, Intel Xeon).", "levels of the glass in our DFT code, once with HSE06 and twice with dielectric-dependent PBE0, 6 runs (107 atoms): 245 to 419 s each on 16 vCPUs (AMD EPYC, Intel Xeon).", "melt and quench of the insulator on the channel with PET-MAD, 10 runs (242 atoms): 540 to 1,627 s each on 16 vCPUs (AMD EPYC, Intel Xeon).", "r²SCAN relaxation of the stack in our DFT code, 10 runs (242 atoms): 403 to 957 s each on 16 vCPUs (AMD EPYC, Intel Xeon)."]}